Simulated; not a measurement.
{"formula": "Cs2CoPt2Se4", "space_group": "Fmmm", "property": "effective masses", "method": {"name": "r²SCAN+rVV10 without spin–orbit coupling or phonons, as the bare bands' conductivity masses, averaged over each edge's carriers at 300 K", "program": "The DFT code and BoltzTraP2 26.3.1", "known_error": "We have no test on magnets or on bands as narrow as its holes', whose masses depend strongly on the functional, and whose real carriers often hop as small polarons."}, "notes": ["A carrier's mass is the harmonic mean over directions.", "The distance to the next band is the least at one k-point, among the states within 0.1 eV of the edge.", "The masses are averaged over magnetic domains.", "The moments are held in their order, which a real crystal may have lost at 300 K. Another order, even of nearly the same energy, can halve or double a heavy mass.", "Values are capped at 50 mₑ. A heavier mass is only rough, and the interpolation's noise can make it far too light.", "The remaining notes are on the crystal's structure and ground state.", "r²SCAN's large moments can open a gap in a chalcogenide or pnictide of Fe, Co or Ni that is really a metal, as FeSe is, though a real gap may also be over twice as wide.", "r²SCAN+rVV10 can choose the wrong magnetic order, or give one to a crystal that really has none."], "caution": "Some of these results are doubtful; see the notes after them.", "structure": {"cell": {"a": 6.671, "b": 10.647, "c": 14.231}, "sites": [["Cs", "8i", 0, 0, 0.3467], ["Co", "4a", 0, 0, 0], ["Pt", "8e", 0.25, 0.25, 0], ["Se", "16m", 0, 0.1651, 0.111]], "relaxed_in": "r²SCAN+rVV10", "starting_structure": "a calculated one, made by putting other elements into a structure from the Materials Project or the Crystallography Open Database and relaxing it with the learned potential PET-OMat"}, "values": {"electron_mass_mₑ": 2.6, "electron_masses_by_direction_mₑ": {"along c": 1.8, "along b": 2.8, "along a": 4.2}, "electron_density_of_states_mass_mₑ": 4.2, "effective_density_of_conduction_states_at_300_K_per_cm3": 2.1e+20, "distance_to_the_next_conduction_band_of_its_spin_eV": 0.16, "hole_mass_mₑ": 12, "hole_masses_by_direction_mₑ": {"along b": 6.3, "along a": 12, "along c": "over 50"}, "hole_density_of_states_mass_mₑ": 9.8, "effective_density_of_valence_states_at_300_K_per_cm3": 7.7e+20, "distance_to_the_next_valence_band_of_its_spin_eV": 0.16}, "ground_state": {"method": "r²SCAN+rVV10", "program": "dft", "energy_above_hull_meV_per_atom": 34, "magnetic_order": "antiferromagnetic"}, "notes_on_the_results": {"notes": ["Holes: 6.29 mₑ along b, 11.7 along a and 100 along c, with a harmonic mean of 11.8. Their density-of-states mass, with all bands and valleys, is 9.79 mₑ. At the edge's own wavevector, the next band of its spin lies 0.50 eV lower. Among the states within 0.1 eV of the edge, that vertical distance falls to about 0.16 eV.", "The gap of these bands, 0.94 eV, is well under HSE06's, 1.88, but HSE06 can overstate the gaps of such compounds, so either may be the nearer.", "The magnetic cell is twice as large as the crystal's primitive cell. That folds the bands, so the next band can be the same one, brought from another wavevector.", "The remaining notes are on the crystal's structure and ground state.", "In its magnetic order, a distortion strains the crystal by up to 2.4% and shifts atoms by up to 0.04 Å, which is averaged out in the structure that is given."]}, "run_times": {"this_property": ["r²SCAN+rVV10 single point with band energies, 6 runs (18 atoms, 90 k-points, spin-polarised): from 70 s (bands at 1 k-point) to 3.2 min (bands at 320 k-points) on 16 vCPUs (Intel Xeon), summing to 15 min.", "BoltzTraP2, band interpolation and Boltzmann transport (18 atoms, 14 bands, 590 irreducible k-points): 7 s on 4 vCPUs (Intel Xeon).", "Together these used 3.9 vCPU-hours."]}}